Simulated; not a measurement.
{"series": "Fe in place of Zn at the dislocations of ZnO", "what_changes": "the dislocation", "about": "These values are gathered from the members' own records, and the series may have further members that aren't given here. A pair of members is compared in the methods that have both. The methods disagree on it if two put it in opposite orders, each by more than any stated margin, and it's otherwise too close to tell if one is within that margin. Signs are counted likewise. A percentage is null where the mean size is within the margin. Agreement between methods doesn't show that they're right.", "quantities": [{"quantity": "the binding energy at the best place found, with the Fermi level at mid-gap unless a note says otherwise, in eV (positive for attraction)", "methods_and_checks": ["Plane-wave PAW DFT, on periodic arrays of dislocations 1 to 4 nm apart. r²SCAN relaxed the structures, and the other methods are single points. This kind of calculation missed its small check against measurements. In Si, r²SCAN binds neutral O 44% and neutral B 90% more strongly than measured, and neutral Au 53% more weakly, though measurements average over sites. A weaker check of sites, mostly against images of nitride alloys, passed with 9 of 10: in eight cases in GaN, AlN and diamond (four from one experiment) r²SCAN puts the solute on the observed side of the core, as its size alone would, and in GaN it picks the dislocation that gathers more Al, but not the one that gathers more Mg. Binding energies in other hosts, and the charge levels, are unchecked."], "members": [{"member": "perfect basal screw dislocation (shuffle set)", "note": "Its charge is +1 at the core and +1 in the perfect crystal.", "r²SCAN": 0.07, "HSE06": 0.08, "dielectric-dependent r²SCAN hybrid": 0.07}, {"member": "threading edge (a-type) dislocation (8 ring)", "note": "Its charge is +1 at the core and +1 in the perfect crystal.", "r²SCAN": 0.25, "HSE06": 0.26, "dielectric-dependent r²SCAN hybrid": 0.25}, {"member": "threading screw (c-type) dislocation", "note": "Its charge is +1 at the core and +1 in the perfect crystal. Its record lists doubts.", "r²SCAN": 0.29, "HSE06": 0.27, "dielectric-dependent r²SCAN hybrid": 0.26}, {"member": "threading mixed (a+c) dislocation", "note": "Its charge is +1 at the core and +1 in the perfect crystal. Its record lists doubts."}]}]}